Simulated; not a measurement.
{"formula": "MnSO4", "space_group": "Pmn2_1", "property": "altermagnetism and spin splitting", "method": {"name": "r²SCAN+U (U = 1.7 eV on Mn)", "program": "dft", "known_error": "Its classing of a given order agreed with a second analysis for all 137 antiferromagnets in our tests, so it is as sure as the calculated order and structure."}, "notes": ["In the calculated order, spins are opposed in all of the Mn–Mn pairs at 4.01 Å and in none at 4.71 Å. The real crystal's pattern can be another.", "The remaining notes are on the crystal's structure and ground state.", "In our tests on oxides of divalent Mn or Ni, the gap in r²SCAN with a U was mostly too narrow, by up to 1.8 eV.", "r²SCAN+U can choose the wrong magnetic order, or give one to a crystal that really has none."], "values": {"is_altermagnet": false, "largest_spin_moment_within_a_sphere_μB": 4.27, "best_other_order_less_best_altermagnet_meV_per_magnetic_atom": -2.0}, "measured": ["Measured on MnSO4 (CrVO4 type): ordered moment 4.8 μB (for Mn, neutron diffraction).", "Measured on MnSO4 (orthorhombic, Cmcm): ordered moment 4.8 μB (for Mn, 4.2 K)."], "structure": {"cell": {"a": 6.218, "b": 4.739, "c": 4.711}, "sites": [["Mn", "2a", 0, 0.099, 0], ["S", "2a", 0, 0.6669, 0.4481], ["O", "2a", 0, 0.3694, 0.3668], ["O", "2a", 0, 0.6967, 0.7582], ["O", "4b", 0.1899, 0.8155, 0.3218]], "relaxed_in": "r²SCAN+U (U = 1.7 eV on Mn)", "starting_structure": "a calculated one from the Open Quantum Materials Database"}, "ground_state": {"method": "r²SCAN+U", "program": "dft", "energy_above_hull_meV_per_atom": 11, "magnetic_order": "antiferromagnetic"}, "notes_on_the_results": {"notes": ["It isn't an altermagnet, since a translation takes one spin's atoms to the other's, which makes the two spins' bands the same at every k-point. Of the orders that were searched, the best altermagnet lies 2 meV per Mn higher. That compares the best order of each sort on the structure and k-points of the search's rougher runs, and so leaves out what each gains by relaxing.", "The remaining notes are on the crystal's structure and ground state.", "The crystal lies 11 meV per atom above another structure of this formula, a measured one (COD 1538523) in space group Cmcm."]}}